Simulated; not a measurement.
{"formula": "RbEu2F8", "space_group": "C2/m", "property": "lattice thermal conductivity", "of": {"temperature_K": 600}, "method": {"name": "the phonons' Boltzmann equation with three-phonon, four-phonon and isotope scattering but none by electrons or spins, and wave-like tunnelling between branches, on forces from r²SCAN", "program": "The DFT code, phono3py 4.13 and FourPhonon 1.3, with our own scripts for the force constants", "known_error": "In our tests near 300 K, some in PBEsol, crystals that were too anharmonic for this method or had imaginary modes came out at 0.3 to 4 times the measured value."}, "notes": ["The crystal is taken as perfectly ordered, and any mixing of its elements on one kind of site, as in a solid solution, would usually lower the conductivity, and greatly if their masses differ widely.", "The forces are those of the antiferromagnetic state that was calculated, at 0 K. Heat that the spins carry is left out, and so is their scattering of phonons. That scattering would lower the lattice's part, above all where the spins are disordered. In r²SCAN the crystal has no gap, or one of under 0.1 eV. Heat that electrons carry, which is most of a good metal's, is left out, and so is their scattering of phonons. In our test, InAs, InSb and black phosphorus, whose calculated gaps are under 0.1 eV, came within 13% of their measured conductivities. Cu, TiC and θ-TaN came within 15% of the lattice's part in published calculations that have that scattering, but W was 4 times as high. Al was about 2 to 3.5 times as high as published even without it. TiN, HfN, TaC and NbC, which were checked for their high values, were 4 to 9 times as high as published lattice parts.", "An element's sites are numbered in the order in which the structure lists them.", "The supercells' electrons are smeared by 0.2 eV, which weakens any anomaly that comes from the Fermi surface.", "Wavevectors q are in the reciprocal axes of the conventional cell. After ≡ comes the shortest equivalent one.", "The remaining notes are on the crystal's structure and ground state.", "r²SCAN can make the volume of a compound of divalent Eu 5% too small. It also binds trivalent Eu too weakly, by about 0.6 eV for each Eu atom beyond its usual error, in our test against measurement.", "r²SCAN can choose the wrong magnetic order in a metal."], "caution": "Some of these results are doubtful; see the notes after them.", "structure": {"cell": {"a": 6.965, "b": 10.933, "c": 4.371, "beta": 97.29}, "sites": [["Rb", "2a", 0, 0, 0], ["Eu", "4h", 0, 0.3263, 0.5], ["F", "4g", 0, 0.2732, 0], ["F", "4i", 0.4025, 0, 0.2413], ["F", "8j", 0.1895, 0.1473, 0.5642]], "relaxed_in": "r²SCAN", "starting_structure": "a guess, made by putting other elements into another crystal's structure, and relaxing or resizing it with learned potentials"}, "values": {"conductivity_W_per_m_K": null}, "ground_state": {"method": "r²SCAN", "program": "dft", "energy_above_hull_meV_per_atom": 1, "magnetic_order": "antiferromagnetic"}, "notes_on_the_results": {"notes": ["The conductivity isn't settled, since in displacements as large as thermal motion's at 600 K the cubic forces are 31.6% of the harmonic ones, and we trust force constants of the lattice at rest only up to 30%. The fitted force constants give no imaginary phonon.", "Its phonons' widths are on average 8.8% of their frequencies, where we trust this perturbation theory only up to 8%. The solution itself came to 1.16 W/(m K), as a mean over directions. That and the figures below may be far off, and count as no values. In our tests, crystals that were too anharmonic mostly came out at 0.4 to 0.9 times their measured conductivities, but CuI at 4 times. The force constants were fitted to the forces in 64 randomly displaced supercells, without the long-range forces of Born charges, which need a gap.", "By direction, the solution came to 1.30 W/(m K) along a, 0.92 along b and 1.29 along c, and its principal values are 0.92, 1.09 and 1.46. The lowest lies along b.", "The heat capacity is 2.69 MJ/(m³ K). In displacements as large as classical thermal motion's, the cubic forces are 32% of the harmonic ones. The strongest bonds set that figure, which says little of a loosely held atom. Over all the modes, most of which carry little heat, the phonons' widths are on average 8.8% of their frequencies. Four-phonon collisions make 19% of the scattering of those that carry the heat.", "Half of the heat is carried by phonons below 52 cm⁻¹, and nine tenths below 190, in a spectrum that reaches 423. Half is carried by free paths of over 4.5 nm, in modes that hold 1.4% of the heat capacity. Half is carried by phonons that are faster than 2.1 km/s, and half by those that live longer than 2.1 ps. These medians follow whichever modes still carry the heat, so more scattering can raise them.", "By frequency, in steps of 50 cm⁻¹ from zero, the shares of the heat are 49, 28, 10, 4, 4 and 3%, with 3% above 300. By branch, counted from the lowest at each wavevector, the first 6 carry 21, 25, 23, 2, 2 and 2%, and the other 27 together 24%.", "These are the 8 modes with the largest shares of the heat on this mesh of 770 wavevectors, each with its number of equivalent wavevectors, its frequency, speed and lifetime, and their joint share: branch 3 at q = (1/7, 0, 0), ×2, 34 cm⁻¹, 4.9 km/s, 6.8 ps, 2.5%; branch 3 at q = (0, 1/5, 1/11), ×4, 39 cm⁻¹, 4.4 km/s, 4.2 ps, 2.0%; branch 3 at q = (1/7, 1/5, 0), ×4, 38 cm⁻¹, 4.3 km/s, 4.4 ps, 2.0%; branch 3 at q = (0, 1/5, 0), ×2, 26 cm⁻¹, 4.1 km/s, 8.8 ps, 2.0%; branch 3 at q = (0, 0, 1/11), ×2, 35 cm⁻¹, 4.7 km/s, 5.4 ps, 1.9%; branch 2 at q = (0, 1/5, 1/11), ×4, 25 cm⁻¹, 2.8 km/s, 7.6 ps, 1.5%; branch 3 at q = (1/7, 1/5, −1/11), ×4, 49 cm⁻¹, 4.3 km/s, 3.1 ps, 1.4%; branch 3 at q = (1/7, 0, −1/11), ×2, 45 cm⁻¹, 4.6 km/s, 4.2 ps, 1.3%. The modes nearest Γ also stand for the longer waves that the mesh misses, so their shares, and those of the lowest frequencies, depend on the mesh. The four-phonon rates are sampled at random, so the lifetime and share of a mode that is scattered mostly that way can be far off.", "It would be 19% higher without four-phonon scattering, the same with one isotope of each element, and the same by relaxation times. Tunnelling between modes gives 29% of it, or 0.34 W/(m K), which is left out of the shares of the heat above. Our own correction for the longest sound waves, which phono3py's mesh samples poorly, gives 7% of the conductivity. In grains of 100 nm, whose walls scatter every phonon, it is 1.09 W/(m K), or 94% as much. That includes 0.34 W/(m K) of tunnelling, which was calculated again with the walls' scattering added to the modes' widths. Of the heat in those grains, tunnelling aside, half is carried below 54 cm⁻¹ and nine tenths below 203, and the lowest three branches carry 66%. With tunnelling, the conductivity within such a grain is 1.22 W/(m K) along a, 0.87 along b and 1.22 along c. Tunnelling isn't calculated again for the mean values without four-phonon scattering and with one isotope of each element, but is held at 0.34 W/(m K).", "By the fitted force constants, the lowest optical mode at Γ is 76 cm⁻¹, moving the atoms mostly along c, with 84% of its kinetic energy on Rb and 11% on Eu; and the lowest mode of the waves that double the cell, at the zone-boundary point q = (1, 0, 0) ≡ (0, 1, 0), is 39 cm⁻¹, with 64% of its kinetic energy on Eu and 36% on F (21% on F3 and 13% on F1). Under 40 cm⁻¹ the fit can be off by tens of cm⁻¹, and can hide a weak instability. A mode can be low because its atoms are heavy, so these shares needn't show which atom is held most loosely.", "At 600 K its phonons are strongly damped. Heat then also shifts their frequencies, which is left out, and can change the value by a third or more.", "A separate calculation of its harmonic spectrum, by frozen waves, found no imaginary mode at its own wavevectors.", "The remaining notes are on the crystal's structure and ground state.", "Its Eu has a moment of about 6 μB, which marks it as trivalent, or nearly so. The real trivalent ion has no moment in its ground state, since its orbital moment, which is left out here, cancels its spin. r²SCAN also puts its one empty majority-spin 4f level at or just above the Fermi level, which closes any real gap or makes it far too narrow.", "Against the structure on which the magnetic orders were first compared, the lowest one's relaxation strains the crystal by up to 1.1%.", "The ground state's Fermi level lies about 0.1 eV below a gap of about 0.5 eV, with 2 holes between them for every 22 atoms. r²SCAN puts europium's filled 4f states too high, which often closes a gap. In that functional the crystal's electrons nearly fill whole bands, so the real one may well be a semiconductor."]}, "run_times": {"this_property": ["Drawing of randomly displaced supercells: 2 s on 4 vCPUs (Intel Xeon).", "r²SCAN single point, 68 runs (spin-polarised): from 77 s (66 atoms, 24 k-points) to 14 min (110 atoms, 18 k-points) on 16 vCPUs (Intel Xeon), summing to 5.0 h.", "phono3py and FourPhonon, phonon Boltzmann transport with three-phonon scattering and randomly sampled four-phonon processes, after a fit of force constants to given forces (11 atoms, 770 three-phonon q-points): 6.8 min on 16 vCPUs (AMD EPYC).", "Together these used 82 vCPU-hours."]}}